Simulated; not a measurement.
{"material": "β-Al₁.₂₅In₀.₂₅Ga₀.₅O₃/β-Al₀.₇₅In₀.₂₅GaO₃ on β-AlIn₀.₂₅Ga₀.₇₅O₃(010)", "family": "junctions of β-Ga₂O₃'s alloys", "design": {"substrate": "beta-AlIn0.25Ga0.75O3", "face": "010", "first": "beta-Al1.25In0.25Ga0.5O3", "second": "beta-Al0.75In0.25GaO3"}, "junction": "β-Al₁.₂₅In₀.₂₅Ga₀.₅O₃/β-Al₀.₇₅In₀.₂₅GaO₃ on β-AlIn₀.₂₅Ga₀.₇₅O₃(010)", "structure": "β-gallia", "substrate": "β-AlIn₀.₂₅Ga₀.₇₅O₃", "face": "(010)", "method": {"program": "dft", "version": "0.2.0 for most permittivities and relaxations of superlattices", "settings": "PAW at 520 eV. Each layer is relaxed in r²SCAN as a strained bulk crystal. Its band edges are those of a dielectric-dependent hybrid, which is PBE0 with its share of exact exchange set once to the inverse of the layer's electronic permittivity in r²SCAN. r²SCAN adds the shifts from a finer k-mesh and from spin–orbit coupling. The potentials at the atoms of an r²SCAN superlattice line up the two layers, whose middles are held while the interfaces relax, and the barriers are the mean of its two interfaces'."}, "check_against_measurements": {"summary": "The barrier for electrons was compared with 10 measured junctions of β-(Al,Ga)₂O₃ on β-Ga₂O₃ (Bhuiyan et al., 2020, 2021 and 2023; Wakabayashi et al., 2018), each a valence offset from photoemission plus measured gaps, with up to 52% Al, which was rounded to eighths. Its mean error was 0.07 eV in a value and 0.12 eV in a change between two junctions, but nine of the ten come from one laboratory and are uncertain by 0.15 to 0.2 eV, and four are on (100), which isn't offered here since its calculated value depends by up to 0.2 eV on where the alloy's cell is cut. The barrier for holes, on which the type of alignment rests, failed its check, and the face's effect, alloys with In or more Al, other substrates and the gaps are unchecked.", "properties": {"barrier for electrons": {"bar": "met", "least_change_taken_as_resolved": "0.2 eV"}}, "failed": {"barrier for holes": "an error in a change of 0.133 eV, against a bar of 0.06 and 0.125 for predicting no change"}}, "warnings": "An alloy is one small ordered cell, the interfaces are undoped, and the atoms don't vibrate. Whether a layer could be grown, or would relax its strain, separate or take another structure, is untested.", "definitions": "The barrier for electrons is the second layer's conduction edge less the first's, and that for holes is the first's valence edge less the second's. Of the four methods, the last is the result, and the only one that the check against measurements speaks of. The substrate only sets the lattice in the plane. Strain is positive under tension, against a lattice that in an alloy is interpolated linearly between calculated ones.", "barriers_from_the_first_layer_into_the_second_eV": {"r²SCAN": {"electrons": -0.223, "holes": -0.024}, "HSE06": {"electrons": -0.192, "holes": -0.043}, "dielectric-dependent hybrid": {"electrons": -0.243, "holes": -0.154}, "that hybrid with spin–orbit coupling": {"electrons": -0.244, "holes": -0.154}}, "calculated_alignment": "straddling (type I)", "layers": [{"material": "β-Al₁.₂₅In₀.₂₅Ga₀.₅O₃", "is_an_ordered_model_of_an_alloy": true, "strains_along_the_cell_vectors_in_the_plane_percent": [0.42, 0.46], "principal_strains_in_the_plane_percent": [0.41, 0.48], "strain_along_the_growth_percent": -0.37, "mean_bonds_A": {"In–O": 2.129, "Al–O": 1.952, "Al–O in tetrahedra": 1.784, "Ga–O in tetrahedra": 1.839}, "electronic_permittivity_r2scan": 3.31, "share_of_exact_exchange": 0.302, "orbitals_of_the_edges_r2scan": {"valence": {"O 2p": 0.978, "Al 3p": 0.012}, "conduction": {"O 2s": 0.276, "O 2p": 0.116, "In 5s": 0.18, "In 5p": 0.007, "Al 3s": 0.152, "Al 3p": 0.016, "Ga 4s": 0.25}}, "gap_eV": {"r²SCAN": 3.61, "HSE06": 4.706, "dielectric-dependent hybrid": 5.975, "that hybrid with spin–orbit coupling": 5.976}, "structure_before_relaxing_A": {"symbols": ["O", "O", "O", "O", "O", "O", "O", "O", "O", "O", "O", "O", "In", "Al", "Al", "Al", "Al", "Al", "Ga", "Ga"], "cell": [[5.767, 0.0, 0.0], [-2.839253, 11.878384, 0.0], [0.0, 0.0, 2.996995]], "positions": [[0.165893, 1.959933, 0.0], [2.75563, 2.05496, 0.0], [0.07385, 5.891679, 0.0], [2.853898, 5.986706, 0.0], [0.172117, 9.823424, 0.0], [2.761854, 9.918451, 0.0], [4.273524, 0.047514, 1.498498], [1.591743, 3.884232, 1.498498], [4.18148, 3.979259, 1.498498], [-1.253733, 7.899126, 1.498498], [1.336004, 7.994153, 1.498498], [-1.345777, 11.830871, 1.498498], [2.990816, 4.038651, 0.0], [-0.063069, 7.839734, 0.0], [1.356558, 1.900541, 1.498498], [1.57119, 9.977843, 1.498498], [4.329232, 1.069055, 0.0], [-1.401485, 10.80933, 0.0], [0.018141, 4.870138, 1.498498], [2.909606, 7.008247, 1.498498]]}, "structure_after_relaxing_A": {"symbols": ["O", "O", "O", "O", "O", "O", "O", "O", "O", "O", "O", "O", "In", "Al", "Al", "Al", "Al", "Al", "Ga", "Ga"], "cell": [[5.767, 0.0, 0.0], [-2.839253, 11.878384, 0.0], [0.0, 0.0, 2.993935]], "positions": [[0.132377, 1.704507, 0.0], [2.701128, 1.832041, 0.0], [0.144884, 6.059286, -0.0], [2.900084, 6.15858, -0.0], [0.148367, 9.869088, 0.0], [2.727882, 9.993419, 0.0], [4.244486, 0.011857, 1.496968], [1.440233, 3.724603, 1.496968], [4.374791, 3.937826, 1.496968], [-1.152359, 7.985773, 1.496968], [1.334787, 8.13764, 1.496968], [-1.389729, 11.711429, 1.496968], [2.95931, 4.021248, 0.0], [0.004177, 7.951, -0.0], [1.286182, 1.706561, 1.496968], [1.537845, 10.047739, 1.496968], [4.288506, 0.955028, 0.0], [-1.434095, 10.772692, 0.0], [0.069743, 4.99005, 1.496968], [2.958874, 7.213478, 1.496968]]}}, {"material": "β-Al₀.₇₅In₀.₂₅GaO₃", "is_an_ordered_model_of_an_alloy": true, "strains_along_the_cell_vectors_in_the_plane_percent": [-0.4, -0.45], "principal_strains_in_the_plane_percent": [-0.47, -0.39], "strain_along_the_growth_percent": -0.24, "mean_bonds_A": {"In–O": 2.126, "Al–O": 1.944, "Ga–O in tetrahedra": 1.842}, "electronic_permittivity_r2scan": 3.48, "share_of_exact_exchange": 0.287, "orbitals_of_the_edges_r2scan": {"valence": {"O 2p": 0.982, "Ga 3d": 0.01}, "conduction": {"O 2s": 0.295, "O 2p": 0.073, "In 5s": 0.151, "Al 3s": 0.122, "Ga 4s": 0.345, "Ga 4p": 0.008}}, "gap_eV": {"r²SCAN": 3.363, "HSE06": 4.472, "dielectric-dependent hybrid": 5.577, "that hybrid with spin–orbit coupling": 5.578}, "structure_before_relaxing_A": {"symbols": ["O", "O", "O", "O", "O", "O", "O", "O", "O", "O", "O", "O", "In", "Al", "Al", "Al", "Ga", "Ga", "Ga", "Ga"], "cell": [[5.767, 0.0, 0.0], [-2.839253, 11.878384, 0.0], [0.0, 0.0, 3.044844]], "positions": [[0.165893, 1.959933, 0.0], [2.75563, 2.05496, 0.0], [0.07385, 5.891679, 0.0], [2.853898, 5.986706, 0.0], [0.172117, 9.823424, 0.0], [2.761854, 9.918451, 0.0], [4.273524, 0.047514, 1.522422], [1.591743, 3.884232, 1.522422], [4.18148, 3.979259, 1.522422], [-1.253733, 7.899126, 1.522422], [1.336004, 7.994153, 1.522422], [-1.345777, 11.830871, 1.522422], [2.990816, 4.038651, 0.0], [-0.063069, 7.839734, 0.0], [1.356558, 1.900541, 1.522422], [1.57119, 9.977843, 1.522422], [4.329232, 1.069055, 0.0], [-1.401485, 10.80933, 0.0], [0.018141, 4.870138, 1.522422], [2.909606, 7.008247, 1.522422]]}, "structure_after_relaxing_A": {"symbols": ["O", "O", "O", "O", "O", "O", "O", "O", "O", "O", "O", "O", "In", "Al", "Al", "Al", "Ga", "Ga", "Ga", "Ga"], "cell": [[5.767, 0.0, 0.0], [-2.839253, 11.878384, 0.0], [0.0, 0.0, 3.029563]], "positions": [[0.159378, 1.793804, 0.0], [2.660624, 1.888487, 0.0], [0.138092, 6.040019, 0.0], [2.905399, 6.175909, 0.0], [0.184069, 9.815312, 0.0], [2.702125, 9.901555, 0.0], [4.251373, -0.070164, 1.514781], [1.457599, 3.762836, 1.514781], [4.367416, 3.950722, 1.514781], [-1.143493, 7.962935, 1.514781], [1.324132, 8.091777, 1.514781], [-1.397247, 11.798963, 1.514781], [2.969789, 4.055438, 0.0], [-0.002029, 7.913932, 0.0], [1.287432, 1.777556, 1.514781], [1.531526, 9.983828, 1.514781], [4.287469, 0.970898, 0.0], [-1.43661, 10.765445, 0.0], [0.067217, 4.993978, 1.514781], [2.963213, 7.210612, 1.514781]]}}], "superlattice": {"thicknesses_A": {"β-Al₀.₇₅In₀.₂₅GaO₃": 10.6, "β-Al₁.₂₅In₀.₂₅Ga₀.₅O₃": 10.5}, "atoms_held": [2, 5, 9, 12, 16, 19, 22, 25, 29, 32, 36, 39, 44, 47, 50, 53, 58, 61, 64, 67, 71, 74, 78, 81, 85, 88, 93, 96, 100, 103, 107, 110, 113, 116, 121, 124, 127, 130, 135, 138], "structure_before_relaxing_A": {"symbols": ["O", "O", "O", "O", "O", "O", "O", "O", "O", "O", "O", "O", "O", "O", "O", "O", "O", "O", "O", "O", "O", "O", "O", "O", "O", "O", "O", "O", "O", "O", "O", "O", "O", "O", "O", "O", "O", "O", "O", "O", "O", "O", "In", "In", "In", "In", "Al", "Al", "Al", "Al", "Al", "Al", "Al", "Al", "Al", "Al", "Ga", "Ga", "Ga", "Ga", "Ga", "Ga", "Ga", "Ga", "Ga", "Ga", "Ga", "Ga", "Ga", "Ga", "O", "O", "O", "O", "O", "O", "O", "O", "O", "O", "O", "O", "O", "O", "O", "O", "O", "O", "O", "O", "O", "O", "O", "O", "O", "O", "O", "O", "O", "O", "O", "O", "O", "O", "O", "O", "O", "O", "O", "O", "O", "O", "In", "In", "In", "Al", "Al", "Al", "Al", "Al", "Al", "Al", "Al", "Al", "Al", "Al", "Al", "Al", "Al", "Al", "Al", "Al", "Al", "Ga", "Ga", "Ga", "Ga", "Ga", "Ga", "Ga"], "cell": [[5.767, 0.0, 0.0], [-2.839253, 11.878384, 0.0], [0.0, 0.0, 21.082243]], "positions": [[0.159378, 1.793804, 0.0], [0.159378, 1.793804, 3.029563], [0.159378, 1.793804, 6.059126], [0.159378, 1.793804, 9.088689], [2.660624, 1.888487, 3.029563], [2.660624, 1.888487, 6.059126], [2.660624, 1.888487, 9.088689], [0.138092, 6.040019, 0.0], [0.138092, 6.040019, 3.029563], [0.138092, 6.040019, 6.059126], [0.138092, 6.040019, 9.088689], [2.905399, 6.175909, 3.029563], [2.905399, 6.175909, 6.059126], [2.905399, 6.175909, 9.088689], [0.184069, 9.815312, 0.0], [0.184069, 9.815312, 3.029563], [0.184069, 9.815312, 6.059126], [0.184069, 9.815312, 9.088689], [2.702125, 9.901555, 3.029563], [2.702125, 9.901555, 6.059126], [2.702125, 9.901555, 9.088689], [1.41212, 11.80822, 1.514781], [1.41212, 11.80822, 4.544344], [1.41212, 11.80822, 7.573907], [1.457599, 3.762836, 1.514781], [1.457599, 3.762836, 4.544344], [1.457599, 3.762836, 7.573907], [1.457599, 3.762836, 10.60347], [4.367416, 3.950722, 1.514781], [4.367416, 3.950722, 4.544344], [4.367416, 3.950722, 7.573907], [-1.143493, 7.962935, 1.514781], [-1.143493, 7.962935, 4.544344], [-1.143493, 7.962935, 7.573907], [-1.143493, 7.962935, 10.60347], [1.324132, 8.091777, 1.514781], [1.324132, 8.091777, 4.544344], [1.324132, 8.091777, 7.573907], [-1.397247, 11.798963, 1.514781], [-1.397247, 11.798963, 4.544344], [-1.397247, 11.798963, 7.573907], [-1.397247, 11.798963, 10.60347], [2.969789, 4.055438, 0.0], [2.969789, 4.055438, 3.029563], [2.969789, 4.055438, 6.059126], [2.969789, 4.055438, 9.088689], [-0.002029, 7.913932, 3.029563], [-0.002029, 7.913932, 6.059126], [-0.002029, 7.913932, 9.088689], [1.287432, 1.777556, 1.514781], [1.287432, 1.777556, 4.544344], [1.287432, 1.777556, 7.573907], [1.531526, 9.983828, 1.514781], [1.531526, 9.983828, 4.544344], [1.531526, 9.983828, 7.573907], [1.531526, 9.983828, 10.60347], [4.287469, 0.970898, 0.0], [4.287469, 0.970898, 3.029563], [4.287469, 0.970898, 6.059126], [4.287469, 0.970898, 9.088689], [-1.43661, 10.765445, 3.029563], [-1.43661, 10.765445, 6.059126], [-1.43661, 10.765445, 9.088689], [0.067217, 4.993978, 1.514781], [0.067217, 4.993978, 4.544344], [0.067217, 4.993978, 7.573907], [2.963213, 7.210612, 1.514781], [2.963213, 7.210612, 4.544344], [2.963213, 7.210612, 7.573907], [2.963213, 7.210612, 10.60347], [0.132377, 1.704507, 12.100438], [0.132377, 1.704507, 15.094373], [0.132377, 1.704507, 18.088308], [2.701128, 1.832041, 12.100438], [2.701128, 1.832041, 15.094373], [2.701128, 1.832041, 18.088308], [2.701128, 1.832041, -0.0], [0.144884, 6.059286, 12.100438], [0.144884, 6.059286, 15.094373], [0.144884, 6.059286, 18.088308], [2.900084, 6.15858, 12.100438], [2.900084, 6.15858, 15.094373], [2.900084, 6.15858, 18.088308], [2.900084, 6.15858, -0.0], [0.148367, 9.869088, 12.100438], [0.148367, 9.869088, 15.094373], [0.148367, 9.869088, 18.088308], [2.727882, 9.993419, 12.100438], [2.727882, 9.993419, 15.094373], [2.727882, 9.993419, 18.088308], [2.727882, 9.993419, -0.0], [4.244486, 0.011857, 10.603471], [4.244486, 0.011857, 13.597406], [4.244486, 0.011857, 16.591341], [4.244486, 0.011857, 19.585276], [1.440233, 3.724603, 13.597406], [1.440233, 3.724603, 16.591341], [1.440233, 3.724603, 19.585276], [4.374791, 3.937826, 10.603471], [4.374791, 3.937826, 13.597406], [4.374791, 3.937826, 16.591341], [4.374791, 3.937826, 19.585276], [-1.152359, 7.985773, 13.597406], [-1.152359, 7.985773, 16.591341], [-1.152359, 7.985773, 19.585276], [1.334787, 8.13764, 10.603471], [1.334787, 8.13764, 13.597406], [1.334787, 8.13764, 16.591341], [1.334787, 8.13764, 19.585276], [-1.389729, 11.711429, 13.597406], [-1.389729, 11.711429, 16.591341], [-1.389729, 11.711429, 19.585276], [2.95931, 4.021248, 12.100438], [2.95931, 4.021248, 15.094373], [2.95931, 4.021248, 18.088308], [0.004177, 7.951, 12.100438], [0.004177, 7.951, 15.094373], [0.004177, 7.951, 18.088308], [0.004177, 7.951, -0.0], [1.286182, 1.706561, 10.603471], [1.286182, 1.706561, 13.597406], [1.286182, 1.706561, 16.591341], [1.286182, 1.706561, 19.585276], [1.537845, 10.047739, 13.597406], [1.537845, 10.047739, 16.591341], [1.537845, 10.047739, 19.585276], [4.288506, 0.955028, 12.100438], [4.288506, 0.955028, 15.094373], [4.288506, 0.955028, 18.088308], [-1.434095, 10.772692, 12.100438], [-1.434095, 10.772692, 15.094373], [-1.434095, 10.772692, 18.088308], [-1.434095, 10.772692, -0.0], [0.069743, 4.99005, 10.603471], [0.069743, 4.99005, 13.597406], [0.069743, 4.99005, 16.591341], [0.069743, 4.99005, 19.585276], [2.958874, 7.213478, 13.597406], [2.958874, 7.213478, 16.591341], [2.958874, 7.213478, 19.585276]]}, "structure_after_relaxing_A": {"symbols": ["O", "O", "O", "O", "O", "O", "O", "O", "O", "O", "O", "O", "O", "O", "O", "O", "O", "O", "O", "O", "O", "O", "O", "O", "O", "O", "O", "O", "O", "O", "O", "O", "O", "O", "O", "O", "O", "O", "O", "O", "O", "O", "In", "In", "In", "In", "Al", "Al", "Al", "Al", "Al", "Al", "Al", "Al", "Al", "Al", "Ga", "Ga", "Ga", "Ga", "Ga", "Ga", "Ga", "Ga", "Ga", "Ga", "Ga", "Ga", "Ga", "Ga", "O", "O", "O", "O", "O", "O", "O", "O", "O", "O", "O", "O", "O", "O", "O", "O", "O", "O", "O", "O", "O", "O", "O", "O", "O", "O", "O", "O", "O", "O", "O", "O", "O", "O", "O", "O", "O", "O", "O", "O", "O", "O", "In", "In", "In", "Al", "Al", "Al", "Al", "Al", "Al", "Al", "Al", "Al", "Al", "Al", "Al", "Al", "Al", "Al", "Al", "Al", "Al", "Ga", "Ga", "Ga", "Ga", "Ga", "Ga", "Ga"], "cell": [[5.767, 0.0, 0.0], [-2.839253, 11.878384, 0.0], [0.0, 0.0, 21.082243]], "positions": [[0.164976, 1.774192, 0.004058], [0.166347, 1.779256, 3.02591], [0.159378, 1.793804, 6.059126], [0.165465, 1.769282, 9.093234], [2.657459, 1.881293, 3.026097], [2.660624, 1.888487, 6.059126], [2.655591, 1.875664, 9.089354], [0.138896, 6.05466, 0.013969], [0.137797, 6.045597, 3.032204], [0.138092, 6.040019, 6.059126], [0.141738, 6.045723, 9.083815], [2.901231, 6.174644, 3.032695], [2.905399, 6.175909, 6.059126], [2.902497, 6.171485, 9.080152], [0.141866, 9.856935, 0.014347], [0.185794, 9.821192, 3.036491], [0.184069, 9.815312, 6.059126], [0.188055, 9.828449, 9.085403], [2.702886, 9.910201, 3.02989], [2.702125, 9.901555, 6.059126], [2.6956, 9.925844, 9.091603], [1.404801, 11.820083, 1.518208], [1.41212, 11.80822, 4.544344], [1.410295, 11.813689, 7.576895], [1.450492, 3.758949, 1.522103], [1.457599, 3.762836, 4.544344], [1.452869, 3.759045, 7.572592], [1.448703, 3.743731, 10.601529], [4.366198, 3.947211, 1.519497], [4.367416, 3.950722, 4.544344], [4.366119, 3.948425, 7.574374], [-1.146824, 7.973137, 1.526272], [-1.143493, 7.962935, 4.544344], [-1.143831, 7.967298, 7.57197], [-1.147903, 7.974215, 10.586323], [1.328073, 8.112463, 1.505322], [1.324132, 8.091777, 4.544344], [1.32595, 8.096281, 7.57696], [-1.398759, 11.760893, 1.462457], [-1.397247, 11.798963, 4.544344], [-1.395588, 11.795474, 7.576291], [-1.393413, 11.755249, 10.651065], [2.956229, 4.050403, 0.013226], [2.966186, 4.052385, 3.030717], [2.969789, 4.055438, 6.059126], [2.960532, 4.046667, 9.083869], [-0.003652, 7.922982, 3.03479], [-0.002029, 7.913932, 6.059126], [0.001197, 7.924849, 9.082631], [1.292685, 1.752226, 1.512381], [1.287432, 1.777556, 4.544344], [1.287101, 1.770505, 7.574678], [1.537476, 10.002218, 1.510527], [1.531526, 9.983828, 4.544344], [1.530453, 9.990847, 7.57394], [1.534803, 10.01656, 10.608508], [4.28707, 0.971687, -0.001555], [4.288032, 0.972656, 3.033489], [4.287469, 0.970898, 6.059126], [4.285529, 0.965072, 9.100172], [-1.434338, 10.774578, 3.016628], [-1.43661, 10.765445, 6.059126], [-1.435228, 10.772108, 9.09956], [0.06369, 4.996039, 1.520085], [0.067217, 4.993978, 4.544344], [0.064438, 4.994448, 7.573268], [2.961446, 7.215811, 1.525566], [2.963213, 7.210612, 4.544344], [2.963755, 7.212572, 7.570388], [2.960974, 7.212268, 10.588318], [0.125234, 1.72872, 12.104744], [0.132377, 1.704507, 15.094373], [0.132629, 1.713493, 18.088168], [2.70581, 1.845475, 12.100706], [2.701128, 1.832041, 15.094373], [2.70228, 1.837905, 18.093707], [2.65435, 1.877191, 0.008192], [0.140826, 6.052732, 12.095442], [0.144884, 6.059286, 15.094373], [0.140868, 6.058221, 18.090072], [2.902534, 6.163264, 12.092407], [2.900084, 6.15858, 15.094373], [2.90024, 6.164963, 18.093213], [2.90187, 6.174678, 0.017239], [0.144012, 9.855604, 12.096046], [0.148367, 9.869088, 15.094373], [0.145406, 9.861635, 18.088348], [2.734754, 9.969846, 12.102955], [2.727882, 9.993419, 15.094373], [2.734455, 9.978544, 18.085374], [2.732342, 9.974098, 0.007098], [4.247546, -0.029599, 10.649869], [4.246051, 0.008109, 13.599759], [4.244486, 0.011857, 16.591341], [4.242951, -0.023685, 19.534955], [1.444444, 3.727736, 13.596481], [1.440233, 3.724603, 16.591341], [1.445549, 3.74471, 19.581142], [4.37014, 3.944999, 10.585895], [4.375692, 3.940372, 13.597868], [4.374791, 3.937826, 16.591341], [4.369316, 3.944096, 19.595572], [-1.151662, 7.981178, 13.595335], [-1.152359, 7.985773, 16.591341], [-1.150314, 7.98012, 19.593638], [1.329628, 8.114565, 10.60699], [1.333194, 8.13352, 13.599977], [1.334787, 8.13764, 16.591341], [1.331541, 8.131168, 19.589688], [-1.391227, 11.714609, 13.59939], [-1.389729, 11.711429, 16.591341], [-1.395943, 11.718535, 19.587894], [2.967284, 4.031312, 12.095758], [2.95931, 4.021248, 15.094373], [2.961276, 4.031025, 18.090443], [0.001265, 7.939432, 12.094075], [0.004177, 7.951, 15.094373], [0.000861, 7.947932, 18.090264], [-0.002415, 7.940701, 0.015636], [1.286526, 1.741488, 10.6105], [1.285845, 1.713433, 13.597506], [1.286182, 1.706561, 16.591341], [1.293173, 1.72336, 19.579372], [1.539335, 10.04136, 13.598192], [1.537845, 10.047739, 16.591341], [1.541842, 10.027672, 19.584555], [4.288982, 0.961471, 12.111164], [4.288506, 0.955028, 15.094373], [4.289736, 0.963451, 18.077123], [-1.434464, 10.76514, 12.110668], [-1.434095, 10.772692, 15.094373], [-1.433416, 10.771711, 18.090789], [-1.435157, 10.770884, -0.001318], [0.067967, 4.991846, 10.591987], [0.072281, 4.990104, 13.596667], [0.069743, 4.99005, 16.591341], [0.066231, 4.99409, 19.592308], [2.958265, 7.212574, 13.594175], [2.958874, 7.213478, 16.591341], [2.958946, 7.216908, 19.593617]]}}, "run_times": ["r²SCAN relaxation of a strained layer in the DFT code, 2 runs (20 atoms): 28 to 60 s each on 16 vCPUs (AMD EPYC, Intel Xeon).", "r²SCAN bands and permittivity of a strained layer in the DFT code, 2 runs (20 atoms): 75 to 85 s each on 16 vCPUs (AMD EPYC).", "r²SCAN, HSE06, dielectric-dependent hybrid and spin–orbit levels of a strained layer in the DFT code, 2 runs (20 atoms): 84 to 132 s each on 16 vCPUs (AMD EPYC).", "r²SCAN relaxation of the superlattice (140 atoms): 81 s on 16 vCPUs (AMD EPYC)."]}